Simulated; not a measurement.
{"formula": "Sc2Ag2Ga3", "space_group": "Cmcm", "property": "optical response and colour of a metal", "method": {"name": "r²SCAN", "program": "dft", "known_error": "In our tests on 21 metals, its reflectance near 633 nm missed the measured one by 4 percentage points in the median, but by 19 to 28 in copper, TiN and AuAl₂, and in an earlier test by 38 in VN."}, "notes": ["The spectrum is that of independent particles, without local fields or spin–orbit coupling. The free electrons' damping isn't calculated, but taken as 0.1 eV. The transitions between bands are smeared by 0.1 eV, and their lifetimes, which would smooth peaks and dips, are left out.", "A reflectance is a flat surface's at normal incidence, and the colour is that of its mirror reflection in daylight. They and ε are means over polarisations. The film is free-standing and has that mean ε, and the sunlight is AM1.5G. The sphere is far smaller than the wavelength, and a value for a range is a mean over photon energy.", "r²SCAN puts the filled d bands of Ag too high, so any transitions from them begin too low, in a true metal by some tenths of an eV.", "The lowest plasmon is taken as the first energy at which ε₁ rises through zero with an ε₂ under 2, or under 5 if that zero is sharp. The strongest peak of energy loss can lie far higher. Over 8 eV ε₁ often grazes zero, so the plasmon can be many eV wide, and another zero could have counted. Its energy hasn't been tested against measurement."], "values": {"unscreened_plasma_energy_of_free_electrons_eV": 3.63, "least_unscreened_plasma_energy_over_polarisations_eV": 2.68, "polarisation_of_plasmon_and_onset": "along a", "lowest_plasmon_eV": 13.13, "interband_onset_eV": null, "reflectance_percent": {"450 nm": 41, "550 nm": 54, "633 nm": 55, "650 nm": 55}, "permittivity_at_633_nm": {"ε1": -1.9, "ε2": 20}, "interband_ε2": {"0.5 eV": 66, "0.75 eV": 40, "1 eV": 31, "1.25 eV": 27, "1.5 eV": 22, "2 eV": 19, "3 eV": 12, "5 eV": 9.1}, "plasmonic_quality_−ε1/ε2_at_633_nm": 0.1, "colour_CIELAB": {"L*": 78, "a*": -1, "b*": 11, "C*": 11}, "sunlight_absorbed_by_an_opaque_piece_percent": 43, "daylight_through_a_10_nm_film_percent": 29, "width_of_hyperbolic_range_eV": 0.0, "absorption_of_a_small_sphere_in_water_um2_per_um3": {"400 to 700 nm": 19, "700 to 1350 nm": 5.9}, "mean_interband_ε2_from_800_to_2500_nm": 34}, "structure": {"cell": {"a": 3.937, "b": 18.387, "c": 7.21}, "sites": [["Sc", "4c", 0, 0.0537, 0.25], ["Sc", "4c", 0, 0.8486, 0.25], ["Ag", "8f", 0, 0.3155, 0.5536], ["Ga", "4c", 0, 0.2318, 0.25], ["Ga", "8f", 0, 0.4434, 0.079]], "relaxed_in": "r²SCAN", "starting_structure": "a calculated one from the Alexandria database"}, "ground_state": {"method": "r²SCAN", "program": "dft", "energy_above_hull_meV_per_atom": 86, "magnetic_order": "none"}, "notes_on_the_results": {"notes": ["The free electrons' plasma energy is 3.63 eV (4.8 along a, 3.0 along b and 2.7 along c). The plasmon is given for light polarised along a, where the crystal conducts best. That polarisation's ε₁ first rises through zero at 2.78 eV, but with an ε₂ of 12 that is too damped to count as a plasmon. The lowest zero that is sharp, or has little loss, is the plasmon at 13.13 eV.", "For light polarised along a, the ε₂ of the transitions between bands is already over 1 at 0.3 eV, the lowest energy that is looked at, so no onset is given. A clear window, in which it stays under 1 just above the plasmon, is looked for only where the plasmon lies under 5 eV.", "At 633 nm, depending on the polarisation, it reflects 53% along a, 58% along b and 56% along c, a contrast of 5 points.", "The absorption of a small sphere of it in water has no strong, clear peak between 0.5 and 5 eV, but rises to 59 μm² per μm³ by 5 eV. The sphere's plasmon needs ε₁ near −3.5 and a small ε₂.", "From 1.28 eV to 1.91 eV, ε₁ is negative for one polarisation and positive for another, and that is the widest of several such stretches. But to count as hyperbolic it has to be larger in size than ε₂ in both, and no such range is 0.05 eV wide. Within that stretch it comes nearest at 1.68 eV, where ε is −4.0 + 17i along a, 2.6 + 23i along b and −6.0 + 18i along c."]}, "run_times": {"this_property": ["r²SCAN single point with independent-particle optics (14 atoms, 240 k-points, 120-point k-mesh for the optics, 198 bands, k·p interpolation between the k-points): 3.1 min on 4 vCPUs (Intel Xeon)."]}}